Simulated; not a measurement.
{"step": "Ru(dmbd)(CO)3* → Ru(CH3C(CH)C(CH2)CH3)(CO)3* + H*", "covered_by": "dmbd*, 2 in the cell, or 1.2 a nm²", "abbreviations": {"dmbd": "2,3-dimethylbutadiene, C6H10"}, "face": "Ru(10-15)", "about": "Part of a network of reactions for the thermal atomic layer deposition of Ru on itself. The slab was cut from the crystal at rev-vdW-DF2's lattice (a = 2.711, c = 4.276 Å), and is 7.2 Å thick, with its lowest 50% of atoms held. It has narrow (0001) terraces, between steps of both close-packed sorts. In rev-vdW-DF2's tests of this slab with Cl, CO and an adatom, a finer k-mesh than the energies' moved an energy of adsorption by up to 0.01 eV (0.6%), a wider cell (where the site was the same) by 0.01 eV (0.6%), and more held layers by 0.13 eV (7.0%), where the percentages are of those energies' mean size.", "method": "Plane-wave PAW DFT in our DFT code. rev-vdW-DF2 made the structures and vibrations, from starts that learned potentials proposed, and r²SCAN+rVV10, optB88-vdW and RPBE are single points on those structures. optB88-vdW is close kin to rev-vdW-DF2, so their agreement shows little. RPBE has no dispersion, so it binds large fragments too weakly, to the slab and to each other. A star marks what is adsorbed. Energies are electronic, with no zero-point energy unless they say so. PET-MAD ran with D3 dispersion. The slab is Ru100, with its lowest 50 atoms held, in a cell of 1.69 nm² by 25 Å, with a dipole correction. Its k-mesh is 2×2 shifted for structures and 2×2 shifted for energies, which are extrapolated from a Gaussian smearing of 0.2 eV. Each energy had a search for lower electronic states. rev-vdW-DF2's also tested for a magnet, and the other methods have spin only where it found one. In a bond or a structure the slab's atoms are marked (s) and the layer's (l), and z is from the slab's highest atom under the layer alone. Atoms count as bonded within 1.22 times the sum of their covalent radii plus 0.1 Å, and hollows of different stacking aren't told apart. Wavenumbers are with the slab held still, so by the reduced mass the stretch of a bond to one of its atoms is too low, by up to about half where that atom is much the lighter. The layer is held still too, so the stretch of a heavy atom's bond to one of its light atoms can be several times too low. The layer's copies are spectators, and whatever the equation names is added to them. Every structure has that same count, which stay whole on the slab but are arranged anew, and its energy is taken against the layer alone, as its own search arranged it, which needn't be the lowest way. What is added can squeeze the spectators into the rest of a small cell, which can cost more than on a wide face at this coverage. Only a metal atom that is added, bare or in a complex, may bond to spectators, and not if one of its ligands is their like. Any other bond to one counts as another species, and so as another step. Whether such a layer would form, or last at a process's temperature, isn't tested here. Each reactant and product is at its lowest found, in a cell of its own with the whole layer. But Ru(dmbd)(CO)3* was sought by landing the free molecule, so a lower form may lie behind a barrier. A path may pass through such a form, and the values still count from the given one.", "the_layer_alone_in_rev-vdW-DF2": {"copies_by_their_bonds": {"C to 1 Ru (×3); C to 2 Ru": 1, "C to 1 Ru (×2); C to 2 Ru (×2)": 1}}, "search": "The learned potential PET-MAD began 18 scans and 40 guesses with the bonds half made, tried tops in 112 further arrangements of the spectators, and refined the lowest. A further search put DFT's top on the clean face among the spectators. DFT tried only the lowest few paths, and a lower one may exist. Moves between sites, of the spectators too, are taken to be faster than the step.", "known_errors": ["Against 15 barriers of small molecules on Ru, Rh, Ir and NiAl, derived from measurements (three are those of functionals that match molecular beams, one of them RPBE), the mean absolute error was 0.41 eV (46% of the mean size) in rev-vdW-DF2, 0.50 (55%) in r²SCAN+rVV10, 0.35 (39%) in optB88-vdW and 0.16 (18%) in RPBE. On average rev-vdW-DF2 put the 7 from the gas 0.56 eV (77%) too low, the 5 splittings on the surface 0.29 eV (31%) too low and the 3 recombinations 0.28 eV (22%) too high. In rev-vdW-DF2, 29 differences between them of over 0.2 eV (0.87 on average) were 58% off, and 86% had the right sign. So rev-vdW-DF2 missed our pass mark (0.2 eV and 25%, with differences under 50% off and 85% right in sign). RPBE met it. Trends between faces are barely tested. No measured case had a halogen, a precursor or a large ligand, or was on Mo or a silicide.", "In all 26 whole reactions that were checked against tabulated enthalpies (of metal halides, carbonyls and RuO₄), all four methods put the way from the gaseous precursor to the film too far uphill, by a mean 1.6 to 1.9 eV a molecule (47% to 57% of the mean size). Their spread doesn't show this error, and how it's shared among the steps is unknown.", "That check is of clean faces. Among spectators only two values were checked, water's binding among O on Ru and CO's barrier to burning among O on Rh (with 0.44 of a layer, against the measured 0.5), and the mean absolute error was 0.18 eV (20% of the mean size) in rev-vdW-DF2, 0.33 (37%) in r²SCAN+rVV10, 0.18 (21%) in optB88-vdW and 0.27 (30%) in RPBE. These are too few for a pass.", "A lower arrangement may exist. A fragment that is no step's reactant has seldom had such a start.", "Of 161 random states and tops on covered faces, a search twice as long from another seed found one lower by over 0.1 eV for 29 (18%), by 1.12 eV at most, and only a higher one for 25. It found one for 1 of the 2 that had none.", "In 14 random cases with no spin in the narrower cells, VASP's r²SCAN+rVV10 gave the saddles' heights over their two ends within 0.008 eV of this program's on average (1.0% of their mean size), and 0.04 eV at worst."], "outcome": "The top is a saddle that was converged on DFT's forces, with a negative curvature along its mode. DFT relaxations from its two sides gave the structures before and after it. Those could stop at 0.05 eV/Å, so either may be a shelf and no true minimum.", "top_above_the_reactants_eV": {"covered": {"rev-vdW-DF2": 0.58, "r²SCAN+rVV10": 0.43, "optB88-vdW": 0.81}, "clean": {"rev-vdW-DF2": 0.59, "r²SCAN+rVV10": 0.62, "optB88-vdW": 0.63, "RPBE": 0.6}}, "top_above_the_free_molecule_eV": {"covered": {"rev-vdW-DF2": -3.65, "r²SCAN+rVV10": -4.33, "optB88-vdW": -3.36, "RPBE": -0.02, "range": "4.31 eV, 152% of their mean size (0.97 eV without RPBE)", "signs": "too near zero to tell"}, "clean": {"rev-vdW-DF2": -4.25, "r²SCAN+rVV10": -4.98, "optB88-vdW": -4.04, "RPBE": -1.29}}, "rise_of_the_top_from_the_clean_face_eV": {"rev-vdW-DF2": 0.61, "r²SCAN+rVV10": 0.65, "optB88-vdW": 0.69, "RPBE": 1.27, "range": "0.66 eV, 82% of their mean size (0.08 eV without RPBE)", "signs": "agree"}, "entrance": "PET-MAD pressed the molecule through the layer onto the slab and lifted it off in several ways, and DFT relaxed only the highest point of the lowest one or two, with the height of its centre held and springs that keep its bonds from stretching far, which can raise it. A point whose layer then moved by over 0.8 Å is passed over, so the easiest way in may be lower. It lay 6.0 Å from the slab, and at -0.11 eV against the free molecule in rev-vdW-DF2. So no clear barrier over the gas was seen, but the potential may hide one further in. The layer moved by up to 0.4 Å in that relaxation, so a point further in may lie higher.", "rates": {"about": "By transition-state theory, at kT/h over the highest in free energy of the top and the two sides, with no tunnelling, diffusion or count of equivalent paths. Where two fragments meet, a constant is per site, and is to be multiplied by both coverages. The adsorbate's atoms vibrate harmonically on a rigid slab, with imaginary modes and those under 50 cm⁻¹ raised to that, which understates the entropy of what is loosely bound. They leave out the layer's own vibrations and the entropy of its arrangements. The products apart have no energy here, so no rise to them is counted.", "°C": [200, 300, 400], "forward": {"rev-vdW-DF2_zero_point_change_to_the_top_eV": -0.1, "rev-vdW-DF2_prefactor_over_the_top_at_300_°C_per_s": "3.1e+11", "log10_rate_constant_per_s": {"rev-vdW-DF2": [6.4, 7.2, 7.9], "r²SCAN+rVV10": [8.0, 8.6, 9.0], "optB88-vdW": [3.9, 5.2, 6.1], "RPBE": [3.2, 4.6, 5.6], "range": [4.8, 4.0, 3.4], "range_without_RPBE": [4.1, 3.4, 2.9]}}, "from_the_gas": {"about": "Of an ideal gas that is trapped at every collision, and then either leaves or takes this step, on 15 sites a nm². It assumes a free way to where the path begins, which may be a ready hole in the layer, so the real chance may be orders of magnitude lower.", "collisions_per_site_and_s_at_10_Pa": [4900.0, 4500.0, 4100.0], "log10_chance_per_collision_if_the_way_in_is_free": {"rev-vdW-DF2": [0.0, 0.0, 0.0], "r²SCAN+rVV10": [0.0, 0.0, 0.0], "optB88-vdW": [0.0, 0.0, 0.0], "RPBE": [-5.7, -6.0, -6.2], "range": [5.7, 6.0, 6.2], "range_without_RPBE": [0.0, 0.0, 0.0]}}}, "in_rev-vdW-DF2": {"apart": {"Ru(dmbd)(CO)3*": "Ru to 5 Ru; C to 2 Ru (×2); C to 1 Ru (×2); C to 3 Ru; O to 1 Ru", "H*": "H to 2 Ru"}, "along_the_path": {"before": {"eV_against_the_top_on_the_structures_mesh": -0.47, "parting_C2–H3_Å": 1.15, "bonded": "Ru to 5 Ru; C to 2 Ru (×3); H to 1 Ru; O to 2 Ru; C to 3 Ru; O to 1 Ru"}, "top": {"eV_against_the_top_on_the_structures_mesh": 0.0, "parting_C2–H3_Å": 1.64, "bonded": "Ru to 5 Ru; C to 2 Ru (×3); H to 1 Ru; O to 2 Ru; C to 3 Ru; O to 1 Ru"}, "after": {"eV_against_the_top_on_the_structures_mesh": -0.65, "parting_C2–H3_Å": 2.88, "bonded": "Ru to 5 Ru; C to 2 Ru (×4); H to 2 Ru; O to 2 Ru; O to 1 Ru"}}, "at_the_top": {"bonds_to_the_slab_Å": {"Ru1–Ru(s)": [2.73, 2.8, 2.86, 2.95, 2.96], "C2–Ru(s)": [2.16, 2.18], "H3–Ru(s)": [1.67], "C18–Ru(s)": [2.01, 2.05], "O19–Ru(s)": [2.23, 2.33], "C20–Ru(s)": [2.03, 2.33, 2.48], "O21–Ru(s)": [2.15], "C22–Ru(s)": [2.1, 2.27]}, "own_bonds_Å": {"Ru1–C5": 2.37, "C2–C5": 1.5, "C5–C6": 1.5, "Ru1–C10": 2.19, "C5–C10": 1.45, "Ru1–C11": 2.19, "C10–C11": 1.42, "C10–C14": 1.51, "Ru1–C18": 2.17, "C18–O19": 1.29, "Ru1–C20": 2.04, "C20–O21": 1.26, "Ru1–C22": 2.09, "C22–O23": 1.2}, "bader_charge_e": -1.87, "bader_charges_e": {"Ru1": 0.57, "C2": -0.28, "C5": -0.07, "C6": 0.0, "C10": -0.07, "C11": -0.11, "C14": 0.04, "C18": 0.27, "O19": -1.08, "C20": 0.39, "O21": -1.1, "C22": 0.57, "O23": -1.09}, "work_function_eV": {"the_layer_alone": 4.11, "with_it": 4.09}, "wavenumbers_cm-1": "850i 75 91 107 118 133 143 158 168 184 195 200 204 212 227 273 292 312 320 343 348 368 377 386 392 406 417 451 458 463 488 517 528 564 585 716 823 838 895 946 964 983 987 1015 1066 1139 1196 1212 1316 1343 1355 1361 1367 1375 1400 1438 1451 1474 1666 1789 2706 2815 2915 2929 2998 3036 3039 3077 3123", "to_the_nearest_spectators_Å": ["O21–H(l) 2.45", "H9–H(l) 2.47"], "structure_Å": "Ru1 0.00 0.00 1.01; C2 -2.32 -1.68 1.37; H3 -3.07 -3.09 1.72; H4 -2.99 -0.97 1.91; C5 -1.03 -1.84 2.09; C6 -0.50 -3.24 2.23; H7 0.54 -3.30 2.54; H8 -0.60 -3.85 1.30; H9 -1.14 -3.76 2.97; C10 -0.43 -0.86 2.97; C11 -0.93 0.47 2.94; H12 -1.99 0.67 2.78; H13 -0.41 1.22 3.55; C14 0.70 -1.21 3.91; H15 1.16 -0.29 4.29; H16 1.50 -1.80 3.43; H17 0.32 -1.79 4.77; C18 1.36 -1.53 0.27; O19 1.82 -2.68 0.65; C20 -1.52 1.22 0.41; O21 -2.41 1.86 1.02; C22 1.57 1.24 1.61; O23 2.04 1.59 2.66; Ru(s) -0.81 1.35 -1.50; Ru(s) 0.51 -1.06 -1.53; Ru(s) -2.14 -0.93 -0.65; Ru(s) 1.28 2.42 -0.10; Ru(s) 2.49 0.08 -0.10; Ru(s) -3.34 -3.10 0.07; Ru(s) 1.76 -3.47 -1.54; Ru(s) 3.87 -2.31 -0.16; Ru(s) -3.47 1.52 -0.82; H(l) -2.35 4.13 1.96; H(l) -1.66 -6.04 2.19"}}, "notes": ["The two faces' tops are bound in unlike ways, so their difference includes a change of path."], "doubts": ["Some of these results are doubtful; see the notes after them."], "notes_on_the_results": {"doubts": ["In rev-vdW-DF2 1 of 5 starts of Ru(dmbd)(CO)3* didn't stay as they were. The lowest of those became Ru(dmbd)(CO)* + 2 CO*, 0.30 eV below the given state, which may be short-lived.", "On PET-MAD 18 of 112 starts of Ru(dmbd)(CO)3* on the clean face broke up, so it may split as it lands. Its state is only the lowest that stayed whole."]}, "run_times": ["a search for a fragment's layers with the learned potential PET-MAD (180 atoms): 2,942 s on 16 vCPUs (AMD EPYC).", "anneals by molecular dynamics, and relaxations with a learned potential, and not DFT (132 atoms): 115 s on one shared H100.", "relaxations with a learned potential, and not DFT (132 atoms): 2 s on one shared H100.", "rev-vdW-DF2 relaxation of a slab in our DFT code, 4 runs (132 atoms): 190 to 670 s each on 16 vCPUs (AMD EPYC, Intel Xeon).", "rev-vdW-DF2 single point on a slab in our DFT code, with a search for lower electronic states, 3 runs (132 to 155 atoms): 56 to 1,092 s each on 16 vCPUs (AMD EPYC, Intel Xeon).", "a search for a fragment's poses with the learned potential PET-MAD (123 atoms): 3,363 s on 16 vCPUs (Intel Xeon).", "a search for a step's saddles with the learned potential PET-MAD, 3 runs (123 to 155 atoms): 680 to 3,384 s each on 16 vCPUs (Intel Xeon).", "a search for a fragment's poses among spectators with the learned potential PET-MAD (155 atoms): 3,498 s on 16 vCPUs (Intel Xeon).", "rev-vdW-DF2 search for a saddle and its ends in our DFT code, with the learned potential PET-MAD choosing the steps (155 atoms): 1,442 s on 16 vCPUs (AMD EPYC).", "r²SCAN+rVV10 single point on a slab in our DFT code, with a search for lower electronic states, 2 runs (132 to 155 atoms): 345 to 522 s each on 16 vCPUs (AMD EPYC).", "optB88-vdW single point on a slab in our DFT code, with a search for lower electronic states, 2 runs (132 to 155 atoms): 75 to 97 s each on 16 vCPUs (AMD EPYC).", "RPBE single point on a slab in our DFT code, with a search for lower electronic states, 2 runs (132 to 155 atoms): 42 to 105 s each on 16 vCPUs (AMD EPYC, Intel Xeon).", "rev-vdW-DF2 force constants of an adsorbate by finite differences in our DFT code, 4 runs (155 atoms): 1,917 to 3,080 s each on 16 vCPUs (AMD EPYC, Intel Xeon)."]}